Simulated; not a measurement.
{"formula": "CsCuFeF6", "space_group": "P1", "property": "magnetic ground state among collinear orders", "method": {"name": "r²SCAN+U (U = 2.5 eV on Fe)", "program": "dft", "known_error": "On oxides and halides with a U in our tests, it told rightly whether a magnet has a net moment or is an antiferromagnet in 158 of 184, missed measured ordered moments by 0.3 μB on average, and gave an order to 10 of 11 that really have none. Its competing phases and elements may have used any of our builds. Put on one zero, their energies agreed within 0.13 meV per atom in nine of ten, but about one magnetic run in fifty ended in another state."}, "notes": ["The moments are spins alone, and a site's is that within a sphere whose radius is about 0.4 of its atom's shortest bond.", "A label such as Cu1 counts that element's sites, in the structure's order."], "caution": "Some of these results are doubtful; see the notes after them.", "structure": {"cell": {"a": 7.097, "b": 7.317, "c": 7.374, "alpha": 92.21, "beta": 117.95, "gamma": 118.06}, "sites": [["Cs", "1a", 0, 0, 0], ["Cs", "1a", 0.4981, 0.7308, 0.2691], ["Cu", "1a", 0.2495, 0.3631, 0.6362], ["Cu", "1a", 0.7474, 0.3629, 0.6361], ["Fe", "1a", 0.2484, 0.8624, 0.6363], ["Fe", "1a", 0.7483, 0.3628, 0.1362], ["F", "1a", 0.0027, 0.7086, 0.7044], ["F", "1a", 0.1236, 0.0533, 0.5662], ["F", "1a", 0.3753, 0.6737, 0.7073], ["F", "1a", 0.4956, 0.0178, 0.5694], ["F", "1a", 0.4977, 0.0521, 0.9442], ["F", "1a", 0.4985, 0.4285, 0.5685], ["F", "1a", 0.5032, 0.4322, 0.9837], ["F", "1a", 0.62, 0.2868, 0.3219], ["F", "1a", 0.8791, 0.4397, 0.9512], ["F", "1a", 0.992, 0.2921, 0.2878], ["F", "1a", 0.9979, 0.3013, 0.6985], ["F", "1a", 0.9987, 0.6739, 0.3282]], "relaxed_in": "r²SCAN+U (U = 2.5 eV on Fe)", "starting_structure": "a calculated one from the Materials Project"}, "values": {"magnetic_order": "antiferromagnetic", "kind_of_order_is_decided_in_this_method": true, "net_moment_μB_per_formula_unit": 0.0, "site_moments_μB": {"Cu1": [0.78, -0.78], "Cu2": [0.78, -0.78], "Fe2": [4.03, -4.03], "Fe1": [4.03, -4.03], "F6": [0.11, -0.11], "F10": [0.1, -0.1], "F7": [0.1, -0.1], "F1": [0.11, -0.11], "F4": [0.1, -0.1], "F9": [0.11, -0.11], "F8": [0.05, -0.05], "F2": [0.04, -0.04], "F3": [0.04, -0.04]}, "list_of_orders": [{"order": "the ground state's order (spins opposed in half of the Cu–Cu pairs at 3.53 Å, half of the Cu–Fe pairs at 3.69 Å, all of the Fe–Fe pairs at 3.75 Å and half at 6.37 Å)", "energy_meV_per_magnetic_atom": -29}, {"order": "spins opposed in half of the Cu–Cu pairs at 3.53 Å, 3/4 of the Cu–Fe pairs at 3.69 Å, half of the Fe–Fe pairs at 3.75 Å and half at 6.37 Å", "energy_meV_per_magnetic_atom": -23}, {"order": "spins opposed in none of the Cu–Cu pairs at 3.53 Å, half of the Cu–Fe pairs at 3.69 Å, all of the Fe–Fe pairs at 3.75 Å and all at 6.37 Å", "energy_meV_per_magnetic_atom": -22}, {"order": "Cu opposed to Fe (spins opposed in none of the Cu–Cu pairs at 3.53 Å, all of the Cu–Fe pairs at 3.69 Å, none of the Fe–Fe pairs at 3.75 Å and none at 6.37 Å)", "energy_meV_per_magnetic_atom": -9.3}, {"order": "parallel spins", "energy_meV_per_magnetic_atom": 0}]}, "ground_state": {"method": "r²SCAN+U", "program": "dft", "energy_above_hull_meV_per_atom": 0}, "notes_on_the_results": {"notes": ["By their coarse meshes of k-points, the list's energies can be several meV off.", "The crystal's structure is within 0.1 Å of space group C2/c.", "The crystal's relaxation began in space group Imma with 18 atoms in the primitive cell, and didn't keep that symmetry.", "Spins are parallel out to 3.53 Å, and opposed in all of the Cu1–Cu2 pairs at 3.56 Å and in all of the Cu1–Fe1 pairs at 3.66 Å. The pairs that F bridges at over 140° are Cu–F–Fe at 3.66 Å (140°), all opposed; and Fe–F–Fe at 3.75 Å (143°), all opposed.", "This is the lowest state found from 14 collinear starts. The list's distances and energies, per Cu or Fe atom, are from rougher runs with fewer k-points, on the structure relaxed from parallel spins. With the two compared states relaxed and with the full k-points, this state lies 38 meV per Cu or Fe atom below parallel spins. The list leaves out further states, from −21 up.", "The crystal has moments on Cu, which has no U, and in our tests on such compounds the gap in r²SCAN+U was typically a third of HSE06's."]}}